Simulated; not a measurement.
{"series": "The Σ37 (750)[001] symmetric tilt boundary in bcc crystals", "what_changes": "the crystal", "about": "These values are gathered from the members' own records, and the series may have further members that aren't given here. A pair of members is compared in the methods that have both. The methods disagree on it if two put it in opposite orders, each by more than any stated margin, and it's otherwise too close to tell if one is within that margin. Signs are counted likewise. A percentage is null where the mean size is within the margin. Agreement between methods doesn't show that they're right.", "quantities": [{"quantity": "the boundary's energy, in J/m²", "methods_and_checks": [{"for": ["Mo", "Nb", "Ta", "W"], "about": "DFT at 0 K in the DFT code, on the lowest form that a search with potentials found, but for any that was set aside. r²SCAN relaxed it, and PBEsol and RPBE are single points, scaled to their own bulk volumes. The parted faces keep the boundary's repeat, with no larger reconstruction, and may keep part of the boundary. This sort missed its lab check, of clean boundaries in metals. The median of three of our higher-energy boundaries stood for a polycrystal. The energies were measured hot, and ours are at 0 K. Works of separation are unchecked."}, {"for": ["V"], "about": "DFT at 0 K in the DFT code, on the lowest form that a search with potentials found, but for any that was set aside. The parted faces keep the boundary's repeat, with no larger reconstruction, and may keep part of the boundary. This sort missed its lab check, of clean boundaries in metals. The median of three of our higher-energy boundaries stood for a polycrystal. The energies were measured hot, and ours are at 0 K. Works of separation are unchecked."}], "members": [{"member": "Mo", "r²SCAN": 1.729, "PBEsol": 1.691, "RPBE": 1.557}, {"member": "Nb", "r²SCAN": 0.802, "PBEsol": 0.868, "RPBE": 0.787}, {"member": "Ta", "r²SCAN": 1.115, "PBEsol": 1.141, "RPBE": 1.053}, {"member": "V"}, {"member": "W", "r²SCAN": 2.321, "PBEsol": 2.217, "RPBE": 2.076}]}, {"quantity": "the work of separation, in J/m²", "methods_and_checks": [{"for": ["Mo", "Nb", "Ta", "W"], "about": "DFT at 0 K in the DFT code, on the lowest form that a search with potentials found, but for any that was set aside. r²SCAN relaxed it, and PBEsol and RPBE are single points, scaled to their own bulk volumes. The parted faces keep the boundary's repeat, with no larger reconstruction, and may keep part of the boundary. This sort missed its lab check, of clean boundaries in metals. The median of three of our higher-energy boundaries stood for a polycrystal. The energies were measured hot, and ours are at 0 K. Works of separation are unchecked."}, {"for": ["V"], "about": "DFT at 0 K in the DFT code, on the lowest form that a search with potentials found, but for any that was set aside. The parted faces keep the boundary's repeat, with no larger reconstruction, and may keep part of the boundary. This sort missed its lab check, of clean boundaries in metals. The median of three of our higher-energy boundaries stood for a polycrystal. The energies were measured hot, and ours are at 0 K. Works of separation are unchecked."}], "members": [{"member": "Mo", "r²SCAN": 4.76, "PBEsol": 5.02, "RPBE": 4.1}, {"member": "Nb", "r²SCAN": 3.84, "PBEsol": 4.01, "RPBE": 3.28}, {"member": "Ta", "r²SCAN": 4.21, "PBEsol": 4.31, "RPBE": 3.58}, {"member": "V"}, {"member": "W", "r²SCAN": 5.37, "PBEsol": 5.53, "RPBE": 4.66}]}, {"quantity": "the excess volume, in Å³/Å²", "methods_and_checks": [{"for": ["Mo", "Nb", "Ta", "W"], "about": "DFT at 0 K in the DFT code, on the lowest form that a search with potentials found, but for any that was set aside. r²SCAN relaxed it, and PBEsol and RPBE are single points, scaled to their own bulk volumes. The parted faces keep the boundary's repeat, with no larger reconstruction, and may keep part of the boundary. This sort missed its lab check, of clean boundaries in metals. The median of three of our higher-energy boundaries stood for a polycrystal. The energies were measured hot, and ours are at 0 K. Works of separation are unchecked."}, {"for": ["V"], "about": "DFT at 0 K in the DFT code, on the lowest form that a search with potentials found, but for any that was set aside. The parted faces keep the boundary's repeat, with no larger reconstruction, and may keep part of the boundary. This sort missed its lab check, of clean boundaries in metals. The median of three of our higher-energy boundaries stood for a polycrystal. The energies were measured hot, and ours are at 0 K. Works of separation are unchecked."}], "members": [{"member": "Mo", "r²SCAN": 0.17}, {"member": "Nb", "r²SCAN": 0.15}, {"member": "Ta", "r²SCAN": 0.15}, {"member": "V"}, {"member": "W", "r²SCAN": 0.21}]}]}